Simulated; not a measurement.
{"formula": "BiAlRuO6", "space_group": "P4_2nm", "property": "phonon spectrum", "method": {"name": "harmonic phonons by finite displacements in r²SCAN", "program": "The DFT code for the forces and phonopy 4.13 for the interpolation, with our own scripts for the force constants and sums", "known_error": "In our tests of r²SCAN on magnetic insulators, mostly with a U, the highest optical frequency at Γ, without any longitudinal shift, was typically 1% from the measured one and at worst 35% (17 crystals), and the entropy, which lacks the spins' part, up to 22% too low (4)."}, "notes": ["The force constants are from frozen waves at 6 distinct wavevectors, on a superlattice that is at least 9 Å across.", "The LO–TO splitting is from Born charges and ε∞ found by perturbation theory with PBEsol+U, on the crystal as relaxed in PBEsol+U, with a U of 3.5 eV on Ru, so the longitudinal modes and the highest frequency are less sure than the rest.", "On a superlattice under 10 Å across the displacements may be off by 5% or more, since it has few of the long waves on which they rest.", "The sums over the modes are given whether or not the crystal survives to each temperature, and leave out anharmonicity, thermal expansion and the spins' part.", "An instability between the calculated wavevectors could be missed, as could a weak one to a uniform strain.", "The Debye temperature is that of a Debye spectrum with the same mean frequency, and can lie far from the usual one, which rests on the sound waves.", "The dispersion's lines are in the reciprocal axes of the conventional cell, and run from Γ up to the wave that doubles the primitive cell. A point with * is interpolated, which is least sure for the lowest branches, and can make a real mode imaginary. At ζ = 0 the longitudinal modes have their shift for that direction. On a superlattice under 10 Å across, a low mode with * can be off by half or more, as one was in our test of HfVGe.", "The vibrations are calculated without spin–orbit coupling, which can shift them with such heavy atoms.", "The remaining notes are on the crystal's structure and ground state.", "The magnetic orders were compared without spin–orbit coupling, which is strong on Ru, and can change which is lowest.", "r²SCAN can choose the wrong magnetic order, or give one to a crystal that really has none."], "caution": "The crystal's structure or ground state is in some doubt; see the notes after the results.", "structure": {"cell": {"a": 4.628, "c": 9.343}, "sites": [["Bi", "2a", 0, 0, 0], ["Al", "2a", 0, 0, 0.3321], ["Ru", "2a", 0, 0, 0.6661], ["O", "4c", 0.177, 0.177, 0.4933], ["O", "4c", 0.1995, 0.1995, 0.1801], ["O", "4c", 0.2031, 0.2031, 0.82]], "relaxed_in": "r²SCAN", "starting_structure": "a calculated one from the Alexandria database"}, "values": {"has_imaginary_modes": false, "highest_frequency_cm-1": 752, "optical_frequencies_at_gamma_cm-1": [88, 88, 124, 144, 165, 165, 179, 179, 216, 239, 251, 251, 265, 265, 310, 310, 312, 312, 316, 326, 326, 339, 351, 351, 377, 393, 409, 450, 450, 465, 477, 481, 481, 507, 507, 509, 529, 529, 533, 539, 580, 580, 600, 611, 620, 620, 639, 699, 706, 718, 747], "frequencies_at_zone_boundary_cm-1": {"Z": [58, 58, 68, 68, 126, 126, 150, 150, 160, 160, 195, 195, 229, 229, 262, 262, 288, 288, 304, 304, 314, 314, 327, 327, 360, 360, 383, 383, 387, 387, 447, 447, 474, 474, 488, 488, 502, 502, 520, 520, 539, 539, 585, 585, 587, 587, 619, 619, 630, 630, 704, 704, 740, 740], "A": [75, 75, 104, 104, 138, 152, 162, 162, 220, 220, 222, 228, 237, 246, 260, 260, 269, 269, 277, 284, 289, 289, 304, 304, 360, 360, 380, 402, 404, 404, 445, 445, 456, 458, 485, 485, 493, 509, 510, 510, 525, 535, 535, 560, 590, 590, 623, 623, 667, 675, 687, 705, 719, 752], "M": [75, 75, 101, 101, 118, 118, 173, 173, 205, 205, 225, 225, 248, 248, 267, 267, 274, 274, 281, 281, 304, 304, 313, 313, 358, 358, 384, 384, 386, 386, 446, 446, 460, 460, 486, 486, 501, 501, 510, 510, 538, 538, 546, 546, 583, 583, 625, 625, 669, 669, 688, 688, 745, 745], "X": [102, 102, 111, 111, 141, 141, 164, 164, 193, 193, 205, 205, 218, 218, 250, 250, 277, 277, 293, 293, 305, 305, 335, 335, 350, 350, 373, 373, 399, 399, 455, 455, 478, 478, 486, 486, 518, 518, 532, 532, 539, 539, 582, 582, 604, 604, 613, 613, 669, 669, 685, 685, 731, 731], "R": [103, 103, 117, 117, 144, 144, 169, 169, 188, 188, 205, 205, 229, 229, 252, 252, 267, 267, 292, 292, 295, 295, 332, 332, 354, 354, 365, 365, 410, 410, 460, 460, 475, 475, 485, 485, 514, 514, 537, 537, 544, 544, 574, 574, 601, 601, 618, 618, 666, 666, 698, 698, 720, 720]}, "dispersion_cm-1": {"(ζ, 0, 0)": {"ζ = 0": [0, 0, 0, 88, 90, 124, 144, 165, 169, 179, 189, 216, 239, 251, 251, 265, 265, 310, 310, 312, 314, 316, 326, 339, 350, 351, 377, 381, 393, 409, 450, 465, 465, 477, 481, 489, 507, 509, 516, 529, 533, 539, 548, 580, 598, 600, 611, 620, 639, 688, 699, 706, 718, 747], "ζ = 1/4*": [64, 80, 92, 103, 109, 130, 149, 166, 175, 183, 189, 219, 229, 234, 249, 258, 275, 297, 299, 306, 316, 317, 327, 336, 341, 363, 369, 374, 386, 416, 460, 469, 470, 474, 480, 483, 503, 516, 521, 532, 541, 548, 563, 579, 587, 603, 612, 621, 655, 677, 690, 703, 722, 742], "ζ = 1/2": [102, 102, 111, 111, 141, 141, 164, 164, 193, 193, 205, 205, 218, 218, 250, 250, 277, 277, 293, 293, 305, 305, 335, 335, 350, 350, 373, 373, 399, 399, 455, 455, 478, 478, 486, 486, 518, 518, 532, 532, 539, 539, 582, 582, 604, 604, 613, 613, 669, 669, 685, 685, 731, 731]}, "(ζ, ζ, 0)": {"ζ = 0": [0, 0, 0, 88, 90, 124, 144, 165, 169, 179, 189, 216, 239, 251, 251, 265, 265, 310, 310, 312, 314, 316, 326, 339, 350, 351, 377, 381, 393, 409, 450, 465, 465, 477, 481, 489, 507, 509, 516, 529, 533, 539, 548, 580, 598, 600, 611, 620, 639, 688, 699, 706, 718, 747], "ζ = 1/4*": [63, 84, 86, 110, 123, 142, 169, 172, 186, 191, 192, 217, 223, 234, 250, 262, 268, 292, 298, 305, 309, 313, 326, 333, 336, 363, 369, 380, 387, 409, 455, 458, 472, 476, 486, 487, 502, 508, 518, 524, 539, 540, 559, 580, 585, 595, 617, 621, 664, 668, 683, 706, 731, 744], "ζ = 1/2": [75, 75, 101, 101, 118, 118, 173, 173, 205, 205, 225, 225, 248, 248, 267, 267, 274, 274, 281, 281, 304, 304, 313, 313, 358, 358, 384, 384, 386, 386, 446, 446, 460, 460, 486, 486, 501, 501, 510, 510, 538, 538, 546, 546, 583, 583, 625, 625, 669, 669, 688, 688, 745, 745]}, "(0, 0, ζ)": {"ζ = 0": [0, 0, 0, 88, 88, 124, 144, 165, 165, 179, 179, 216, 239, 251, 262, 265, 265, 310, 310, 312, 312, 316, 326, 326, 339, 351, 351, 377, 393, 410, 450, 450, 474, 477, 481, 481, 507, 507, 529, 529, 533, 538, 580, 580, 590, 600, 620, 620, 626, 639, 699, 710, 726, 747], "ζ = 1/4*": [33, 33, 70, 82, 82, 134, 145, 156, 156, 189, 189, 191, 236, 249, 262, 263, 263, 306, 306, 308, 314, 314, 327, 327, 354, 356, 356, 380, 391, 405, 449, 449, 475, 475, 483, 483, 507, 507, 524, 524, 535, 540, 583, 583, 585, 597, 620, 620, 627, 635, 701, 708, 731, 746], "ζ = 1/2": [58, 58, 68, 68, 126, 126, 150, 150, 160, 160, 195, 195, 229, 229, 262, 262, 288, 288, 304, 304, 314, 314, 327, 327, 360, 360, 383, 383, 387, 387, 447, 447, 474, 474, 488, 488, 502, 502, 520, 520, 539, 539, 585, 585, 587, 587, 619, 619, 630, 630, 704, 704, 740, 740]}}, "density_of_states": {"bin_width_cm-1": 40, "percent_of_modes": [0, 2, 6, 4, 7, 6, 7, 9, 6, 6, 2, 8, 8, 7, 6, 5, 4, 4, 3]}, "mean_frequency_cm-1": 391, "mean_frequency_by_element_cm-1": {"Bi": 149, "Al": 364, "Ru": 271, "O": 456}, "debye_temperature_of_the_mean_frequency_K": 750, "widest_gap_cm-1": 29, "branch_groups": [{"branches": 30, "range_cm-1": [0, 416], "kinetic_energy_percent": {"O": 48, "Bi": 19, "Ru": 17, "Al": 15}}, {"branches": 24, "range_cm-1": [445, 752], "kinetic_energy_percent": {"O": 90}}], "zero_point_energy_meV_per_atom": 72.7, "vibrational_free_energy_meV_per_atom": {"50 K": 73, "100 K": 72, "200 K": 65, "298 K": 51, "600 K": -26, "1000 K": -183}, "vibrational_entropy_J_per_K_mol_atoms": {"50 K": 0.8, "100 K": 3.4, "200 K": 10.2, "298 K": 16.6, "600 K": 31.3, "1000 K": 43.4}, "isochoric_heat_capacity_J_per_K_mol_atoms": {"50 K": 1.9, "100 K": 6.2, "200 K": 13.9, "298 K": 18.3, "600 K": 22.9, "1000 K": 24.2}, "isochoric_specific_heat_at_298_K_J_per_g_K": 0.38, "mean_on_site_force_constant_N_per_m": {"Bi": 388, "Al": 231, "Ru": 552, "O": 223}, "rms_displacement_along_one_axis_at_298_K_Å": {"Bi": 0.055, "Al": 0.062, "Ru": 0.049, "O": 0.073}, "rms_displacement_along_one_axis_at_0_K_Å": {"Bi": 0.026, "Al": 0.044, "Ru": 0.028, "O": 0.053}, "rms_displacement_by_axis_at_298_K_Å": {"Bi": {"c": 0.049, "perpendicular to c": 0.058}, "Al": {"c": 0.055, "perpendicular to c": 0.066}, "Ru": {"c": 0.045, "perpendicular to c": 0.051}, "O": {"c": 0.064, "perpendicular to c": 0.077}}}, "ground_state": {"method": "r²SCAN", "program": "dft", "energy_above_hull_meV_per_atom": 53, "magnetic_order": "antiferromagnetic"}, "notes_on_the_results": {"notes": ["The optical frequencies at Γ are without the shift of the longitudinal modes, which takes none above the highest.", "The zone's boundary is listed only where a wave doubles the cell. The softest mode there has 65% of its kinetic energy on Bi, 17% on Ru and 14% on O, and moves the atoms mostly perpendicular to c. Bi moves furthest.", "The forces are those of its calculated antiferromagnetic order at 0 K.", "The remaining notes are on the crystal's structure and ground state.", "The ground state's band edges weren't searched for again with spin–orbit coupling, so its gap with that may be too wide.", "Without a U, the gap in r²SCAN of a compound with moments on an open d shell can be several times too narrow."]}, "run_times": {"this_property": ["r²SCAN single point, 75 runs (spin-polarised): from 59 s (36 atoms, 256 k-points) to 11 min (72 atoms, 128 k-points) on 16 vCPUs, summing to 4.7 h.", "PBEsol+U single point, 2 runs (36 atoms, 32 k-points, spin-polarised): 32 to 38 s each on 4 vCPUs (Intel Xeon).", "PBEsol+U single point, 2 runs (36 atoms, spin-polarised): 17 s (100 k-points) and 27 s (128 k-points) on 16 vCPUs (Intel Xeon).", "PBEsol+U search for the lowest filling of the orbitals (36 atoms, 9 k-points, spin-polarised, light settings): 53 s on 4 vCPUs (Intel Xeon).", "PBEsol+U relaxation (36 atoms, 75 k-points, spin-polarised, 6 steps): 15 s on 16 vCPUs (AMD EPYC).", "PBEsol+U single point with band energies, 2 runs (36 atoms, 100 k-points, spin-polarised): 23 s (bands at 35 k-points) and 35 s (bands at 11 k-points) on 16 vCPUs.", "PBEsol+U DFPT permittivity and Born charges with their ground state (36 atoms, 75 k-points, further k-points of its own for the field's response, spin-polarised): 93 s on 16 vCPUs (AMD EPYC).", "phonopy, phonon spectrum and thermal properties from given force constants (18 atoms): 3 s on 4 vCPUs (AMD EPYC).", "phonopy, phonon density of states from given force constants (18 atoms): 2 s on 4 vCPUs (AMD EPYC).", "phonopy, phonon dispersion from given force constants (18 atoms): 2 s on 4 vCPUs (AMD EPYC).", "Together these used 76 vCPU-hours."]}}